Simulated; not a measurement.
{"formula": "Zr4ZnGaN2", "space_group": "P-6m2", "property": "plasma frequency and Fermi velocity", "method": {"name": "r²SCAN", "program": "The DFT code and BoltzTraP2 26.3.1", "known_error": "In our tests on 28 metals, its plasma frequencies missed the measured ones by 13% in the median and were mostly too high, most of all in the magnets Fe and FeSn, at 1.7 and 2.6 times the measured."}, "notes": ["BoltzTraP2 interpolated the bands from 132 irreducible k-points. The sums over the Fermi surface are at 300 K, without spin–orbit coupling. The plasma frequency is Drude's, unscreened. All electrons are taken to have one mean free path λ, which isn't calculated. Correlations that make electrons heavier are left out."], "structure": {"cell": {"a": 3.276, "c": 13.931}, "sites": [["Zr", "2g", 0, 0, 0.3399], ["Zr", "2h", "1/3", "2/3", 0.1605], ["Zn", "1a", 0, 0, 0], ["Ga", "1d", "1/3", "2/3", 0.5], ["N", "2i", "2/3", "1/3", 0.249]], "relaxed_in": "r²SCAN", "starting_structure": "a calculated one from the Open Quantum Materials Database"}, "values": {"plasma_frequency_eV": 2.86, "rms_fermi_velocity_1e5_m_per_s": 3.74, "resistivity_times_mean_free_path_1e-16_ohm_m2": 23.9, "lowest_plasma_frequency_eV": 2.42, "highest_plasma_frequency_eV": 3.05, "resistivity_times_mean_free_path_along_best_axis_1e-16_ohm_m2": 21.9, "resistivity_times_mean_free_path_along_worst_axis_1e-16_ohm_m2": 29.1}, "ground_state": {"method": "r²SCAN", "program": "dft", "energy_above_hull_meV_per_atom": 96, "magnetic_order": "none"}, "notes_on_the_results": {"notes": ["The plasma frequency is 3.05 eV in the ab plane and 2.42 along c, with a root mean square of 2.86. On their own k-mesh, these sums have 0.36 states per eV and atom at the Fermi level.", "The resistivity times λ is 21.9 × 10⁻¹⁶ Ω m² in the ab plane and 29.1 along c, with a harmonic mean of 23.9."]}, "run_times": {"this_property": ["r²SCAN single point with band energies, 2 runs (8 atoms, 432 k-points): 10 s (bands at 72 k-points) and 21 s (bands at 132 k-points) on 4 vCPUs (AMD EPYC).", "r²SCAN single point with band energies (8 atoms, 432 k-points, bands at 320 k-points): 13 s on 16 vCPUs (AMD EPYC).", "BoltzTraP2, band interpolation and Boltzmann transport, 2 runs (8 atoms, 6 bands): 4 s (132 irreducible k-points) and 5 s (72 irreducible k-points) on 4 vCPUs (AMD EPYC).", "Together these used 6.1 vCPU-minutes."]}}